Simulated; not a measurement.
{"formula": "Cr2N", "space_group": "P-31m", "property": "relaxed structure and ground state", "method": {"name": "AM05", "program": "VASP 6.6.1", "in_general": "The crystal is relaxed with density functional theory in VASP, a plane-wave PAW code, using AM05, a GGA functional, with spin. DFT starts from a learned potential's guess (PET-MAD or PET-OMat) where that lies near the starting structure, and from the starting structure too where the guess goes far. A few collinear magnetic orders are tried wherever a moment survives, and the relaxation keeps the starting symmetry unless such an order lowers it. All this is at 0 K, for perfectly ordered crystals, without zero-point energy, spin–orbit coupling, a Hubbard U or long-range dispersion forces. VASP gives the energies, forces and stresses, and our own optimiser moves the atoms and the cell, with the stress corrected for the finite cutoff.", "caveats": ["H₂ and N₂ may have been run in smaller boxes in this functional, which moves their energies by about 4 and 3 meV per atom."]}, "structure": {"cell": {"a": 4.716, "c": 4.347}, "sites": [["Cr", "6k", 0.3264, 0, 0.2534], ["N", "1a", 0, 0, 0], ["N", "2d", "1/3", "2/3", 0.5]], "relaxed_in": "AM05", "starting_structure": "a measured one from the Crystallography Open Database", "before_relaxation": {"space_group": "P-31m", "cell": {"a": 4.811, "c": 4.477}, "sites": [["Cr", "6k", 0.333, 0, 0.2491], ["N", "1a", 0, 0, 0], ["N", "2d", "1/3", "2/3", 0.5]]}}, "values": {"volume_Å3_per_atom": 9.3, "density_g_per_cm3": 7.02, "formation_energy_eV_per_atom": -0.486, "band_gap_eV": 0.0, "magnetic_order": "none"}, "measured": ["Measured at an unlisted temperature: a = 4.811 Å and c = 4.477 Å (Cabana et al., Inorganic Chemistry, 2004; COD 4311894). The relaxed volume is 6.7% smaller. In the measured cell, the relaxed fractional coordinates put every atom within 0.04 Å of its measured place."], "notes_on_the_results": {"notes": ["Relaxed Cr₂N: space group P-31m, 9 atoms in the primitive cell, 9.30 Å³ per atom, 7.02 g/cm³", "Neighbours: Cr has 3 N (1 at 1.89 and 2 at 1.92 Å) and 12 Cr at 2.64 to 2.75 Å. N1 has 6 Cr at 1.89 Å [NCr₆ octahedron]. N2 has 6 Cr at 1.92 Å [NCr₆ octahedron].", "Formation energy: −0.486 eV per atom, from bcc Cr (space group Im-3m) and N₂ molecules.", "Magnetism: no moments. No lower state came from starting with parallel or opposed spins.", "Band gap (AM05): none, so it is a metal. The density of states at the Fermi level, averaged over about 0.1 eV, is 0.99 per eV per atom."]}, "run_times": {"this_calculation": ["VASP, AM05 single point, 13 runs (9 atoms): from 42 s (392 k-points, light settings) to 5.7 min (7×7×7 k-mesh, spin-polarised, light settings) on 16 vCPUs, summing to 23 min.", "VASP, AM05 single point, 6 runs (18 atoms, spin-polarised, light settings): from 2.5 min (196 k-points) to 5.7 min (162 k-points) on 32 vCPUs, summing to 26 min.", "The learned potential PET-OMat, finite-difference Hessian to precondition DFT's relaxation, 5 runs (9 atoms): 8 to 11 s each on 4 vCPUs (Intel Xeon), summing to 49 s.", "VASP, AM05 relaxation, 5 runs (9 atoms): from 3.9 min (7×7×7 k-mesh, 6 steps) to 27 min (252 k-points, spin-polarised, 9 steps) on 16 vCPUs, summing to 62 min.", "VASP, AM05 single point with band energies (9 atoms, 9×9×9 k-mesh, bands at 176 k-points): 3.0 min on 16 vCPUs (AMD EPYC).", "Together these used 38 vCPU-hours."]}}